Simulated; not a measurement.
{"formula": "CrPd12Bi3", "space_group": "P4/mmm", "property": "relaxed structure and formation energy", "method": {"name": "r²SCAN", "program": "dft", "known_error": "On magnetic metals in our tests, it missed measured formation enthalpies by 0.08 eV per atom and volumes by 2% on average. Its competing phases and elements may have used any of our builds. Put on one zero, their energies agreed within 0.13 meV per atom in nine of ten, but about one magnetic run in fifty ended in another state."}, "notes": ["A learned potential took the relaxation's first steps, and DFT finished it. No distortion of lower symmetry was looked for, except any that an order of spins or orbitals brings, so the crystal may be unstable against one.", "The values with spin–orbit coupling rest on a further run, with no atom moved and the spins started along c. All the others leave it out. In our tests on four compounds of Pb, formation energies lay 0.12 eV per atom below measured enthalpies on average without the coupling, and 0.03 below with it.", "The hull is built from a list of measured and predicted phases of these elements, in the same method. Most of those were relaxed by a learned potential and then loosely by DFT, which in a few left the potential's cell as it was.", "In our tests the cohesive energies of 22 transition metals missed by 0.4 eV per atom on average, and a compound carries its elements' errors in proportion.", "Without spin–orbit coupling, which lowers free atoms of Tl, Pb, Bi and Po, the cohesive energy is too high.", "The states at the Fermi level are averaged over about 0.1 eV.", "A label such as Pd1 counts that element's sites, in the structure's order.", "Our list of phases has no other structure of this formula, so none was compared.", "r²SCAN puts the magnetic metals Cr, Fe and Co too low in energy beside many of their compounds, so one that has been made can seem unstable, most of all where that element is among its competing phases. In our tests, the formation energies of CoSb, Co₂P, Zr₂Co, HfCo₂, FeGe, FeSi and Cr₃Si lay about 0.1 to 0.2 eV per atom above measured ones, but those of Pt's alloys with Cr or Fe (CrPt₃, FePt, FePt₃ and Fe₃Pt) lay about as far below.", "r²SCAN can give a metal moments that are too large, or that the real one lacks, and can choose the wrong order."], "structure": {"cell": {"a": 4.048, "c": 16.238}, "sites": [["Cr", "1a", 0, 0, 0], ["Pd", "1c", 0.5, 0.5, 0], ["Pd", "1d", 0.5, 0.5, 0.5], ["Pd", "2h", 0.5, 0.5, 0.2493], ["Pd", "4i", 0, 0.5, 0.1162], ["Pd", "4i", 0, 0.5, 0.3729], ["Bi", "1b", 0, 0, 0.5], ["Bi", "2g", 0, 0, 0.2374]], "relaxed_in": "r²SCAN", "before_relaxation": {"source": "a calculated one from the Alexandria database", "space_group": "P4/mmm", "cell": {"a": 4.085, "c": 16.334}, "sites": [["Cr", "1a", 0, 0, 0], ["Pd", "1c", 0.5, 0.5, 0], ["Pd", "1d", 0.5, 0.5, 0.5], ["Pd", "2h", 0.5, 0.5, 0.248], ["Pd", "4i", 0, 0.5, 0.115], ["Pd", "4i", 0, 0.5, 0.3723], ["Bi", "1b", 0, 0, 0.5], ["Bi", "2g", 0, 0, 0.2378]]}}, "values": {"formation_energy_eV_per_atom": -0.21, "energy_above_hull_meV_per_atom": 10, "cohesive_energy_eV_per_atom": 3.93, "band_gap_eV": 0.0, "states_at_fermi_level_per_eV_per_atom": 0.36, "unenhanced_sommerfeld_coefficient_mJ_per_K2_per_mol_of_atoms": 0.84, "density_g_per_cm3": 12.21, "volume_Å3_per_atom": 16.63, "magnetic_order": "antiferromagnetic", "kind_of_order_is_decided_in_this_method": true, "net_moment_μB_per_formula_unit": 0.0, "formation_energy_with_spin_orbit_eV_per_atom": -0.166, "band_gap_with_spin_orbit_eV": 0.0, "states_at_fermi_level_with_spin_orbit_per_eV_per_atom": 0.41, "dimensions_of_bonding": 3, "is_polar": false, "nearest_neighbours_Å": {"Cr–Pd": 2.77, "Pd–Pd": 2.77, "Pd–Bi": 2.82}, "neighbours": {"Cr": "12 Pd (8 at 2.77 and 4 at 2.86 Å) [cuboctahedron]", "Pd1": "8 Pd at 2.77 Å and 4 Cr at 2.86 Å [cuboctahedron]", "Pd2 and Pd3": "4 Bi at 2.86 to 2.87 Å and 8 Pd at 2.85 to 2.96 Å [cuboctahedron]", "Pd4": "2 Cr at 2.77 Å, 8 Pd (2 at 2.77, 4 at 2.86 and 2 at 2.96 Å) and 2 Bi at 2.82 Å [cuboctahedron]", "Pd5": "8 Pd (2 at 2.85, 4 at 2.86 and 2 at 2.89 Å) and 4 Bi (2 at 2.89 and 2 at 2.99 Å) [cuboctahedron]", "Bi1 and Bi2": "12 Pd at 2.82 to 2.99 Å [cuboctahedron]"}, "shortest_distances_of_other_pairs_Å": {"Cr–Bi": 3.85}, "lowest_mixture_of_other_formulas": [{"formula": "Pd3Bi", "space_group": "Pmma", "share_of_atoms": 0.75, "formation_energy_eV_per_atom": -0.239, "structure_is_from": "the Materials Project"}, {"formula": "CrPd3", "space_group": "Pm-3m", "share_of_atoms": 0.25, "formation_energy_eV_per_atom": -0.161, "structure_is_from": "the Materials Project"}], "energy_above_that_mixture_meV_per_atom": 10}, "notes_on_the_results": {"notes": ["The formation energy is relative to antiferromagnetic bcc Cr, fcc Pd (ferromagnetic in r²SCAN, unlike the real metal; the moments lower that metal by about 10 meV per Pd atom) and rhombohedral Bi."]}, "run_times": {"relaxation_and_ground_state": ["The learned potential PET-OMat, first guess at the structure, which DFT may not use (16 atoms): 10 s on 4 vCPUs (AMD EPYC).", "r²SCAN single point (16 atoms, 32 k-points, spin-polarised): 44 s on 4 vCPUs (Intel Xeon).", "r²SCAN single point, 10 runs (spin-polarised): from 12 s (16 atoms, 196 k-points, light settings) to 2.1 min (32 atoms, 128 k-points, light settings) on 16 vCPUs, summing to 8.2 min.", "r²SCAN relaxation, 2 runs (spin-polarised): 29 s (16 atoms, 243 k-points, 5 steps) and 70 s (32 atoms, 100 k-points, 4 steps) on 16 vCPUs (Intel Xeon).", "r²SCAN single point with band energies (32 atoms, 288 k-points, bands at 63 k-points, spin-polarised): 6.2 min on 16 vCPUs (Intel Xeon).", "r²SCAN single point with density of states (32 atoms, 36 k-points, 288-point k-mesh for the density of states, spin-polarised): 51 s on 16 vCPUs (Intel Xeon).", "r²SCAN+SOC single point with density of states (32 atoms, 36 k-points, 288-point k-mesh for the density of states): 3.9 min on 16 vCPUs (Intel Xeon).", "Together these used 5.6 vCPU-hours."]}}